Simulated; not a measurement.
{"formula": "Y4GaSn", "space_group": "C2/c", "property": "Mössbauer parameters", "of": {"nucleus": "119Sn"}, "method": {"name": "r²SCAN", "program": "dft", "known_error": "These runs use the DFT code's usual PAW data, as the ground state did."}, "notes": ["The parameters are for atoms at rest. Velocities are for the γ ray of 23.87 keV. The splitting has the sign of eQVzz, for the excited level's tabulated quadrupole moment Q of −132 mb (Stone, IAEA, INDC(NDS)-0833, 2021).", "The hyperfine field rests on the calculated magnetic order, leaves out its orbital and dipolar parts, and isn't given as a value. At Sb in Pd₂MnSb it was 15% too large (Phys. Rev. C 13, OSTI 7362589).", "The isomer shift is against CaSnO₃ or SnO₂, from the density at the nucleus by a straight line that is fitted to the measured shifts of 27 sites. How well it ranks similar crystals hasn't been tested.", "Spin–orbit coupling is left out, which can move the gradients at and beside Sn. In our tests it moved some heavy elements' by next to nothing, and Bi's in Bi₂Se₃ by over half.", "The gradients are those of the magnetic state, whose order, uneven filling of the orbitals or slight distortion can give a site a gradient or an asymmetry that the structure's symmetry forbids.", "The remaining notes are on the crystal's structure and ground state.", "r²SCAN can give a metal moments that are too large, or that the real one lacks, and can choose the wrong order."], "structure": {"cell": {"a": 9.006, "b": 13.635, "c": 6.228, "beta": 116.33}, "sites": [["Y", "8f", 0.1148, 0.1799, 0.0738], ["Y", "8f", 0.2057, 0.425, 0.3157], ["Ga", "4e", 0, 1.0013, 0.25], ["Sn", "4e", 0, 0.6231, 0.25]], "relaxed_in": "r²SCAN", "starting_structure": "a calculated one from the Alexandria database"}, "values": {"sites": {"Sn": {"isomer_shift_mm_per_s": 1.77, "quadrupole_splitting_mm_per_s": -1.04, "Vzz_1e21_V_per_m2": 12.5, "asymmetry": 0.17, "Vzz_axis": "at 71° to its shortest bond (to Y)", "contact_hyperfine_field_T": null}}}, "ground_state": {"method": "r²SCAN", "program": "dft", "energy_above_hull_meV_per_atom": 87, "magnetic_order": "ferromagnetic"}, "notes_on_the_results": {"notes": ["At Sn the calculation gives a contact hyperfine field of −3.9 T, counted as positive along the crystal's net spin moment.", "By Löwdin's projections in the DFT code, Sn's valence shell holds 1.37 s and 3.35 p electrons, of which the p orbital along the axis of Vzz holds 1.07 electrons, and the two across it 1.14 each on average. These counts move charge from anions to cations, so they compare only between sites with like neighbours, and to about 0.03 electron. In our tests an imbalance of under 0.2 electron followed the gradient poorly. In a few test crystals an s electron was worth about +3.6 mm/s of shift, and a p electron −0.4."]}, "run_times": {"this_property": ["r²SCAN single point with electric field gradients (12 atoms, 528 k-points, spin-polarised): 2.0 min on 16 vCPUs (Intel Xeon).", "r²SCAN single point with electric field gradients on a coarser k-mesh as a check (12 atoms, 288 k-points, spin-polarised): 88 s on 16 vCPUs (Intel Xeon).", "r²SCAN single point, 2 runs (12 atoms, 288 k-points, spin-polarised): 76 s to 5.3 min each on 16 vCPUs (Intel Xeon).", "Together these used 2.7 vCPU-hours."]}}